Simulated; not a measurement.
{"formula": "Ba2Ir2InSn3", "space_group": "Cm", "property": "plasma frequency and Fermi velocity", "method": {"name": "r²SCAN", "program": "The DFT code and BoltzTraP2 26.3.1", "known_error": "In our tests on 28 metals, its plasma frequencies missed the measured ones by 13% in the median and were mostly too high, most of all in the magnets Fe and FeSn, at 1.7 and 2.6 times the measured."}, "notes": ["BoltzTraP2 interpolated the bands from 706 irreducible k-points. The sums over the Fermi surface are at 300 K, without spin–orbit coupling. The plasma frequency is Drude's, unscreened. All electrons are taken to have one mean free path λ, which isn't calculated. Correlations that make electrons heavier are left out."], "values": {"plasma_frequency_eV": 3.5, "rms_fermi_velocity_1e5_m_per_s": 4.98, "resistivity_times_mean_free_path_1e-16_ohm_m2": 21.0, "lowest_plasma_frequency_eV": 2.77, "highest_plasma_frequency_eV": 4.39, "resistivity_times_mean_free_path_along_best_axis_1e-16_ohm_m2": 14.1, "resistivity_times_mean_free_path_along_worst_axis_1e-16_ohm_m2": 30.3}, "structure": {"cell": {"a": 12.491, "b": 4.422, "c": 7.753, "beta": 90.25}, "sites": [["Ba", "2a", 0, 0, 0], ["Ba", "2a", 0.1048, 0, 0.5031], ["Ir", "2a", 0.271, 0, 0.9985], ["Ir", "2a", 0.8311, 0, 0.5092], ["In", "2a", 0.3868, 0, 0.3053], ["Sn", "2a", 0.3843, 0, 0.6958], ["Sn", "2a", 0.7177, 0, 0.809], ["Sn", "2a", 0.7231, 0, 0.2009]], "relaxed_in": "r²SCAN", "starting_structure": "a calculated one from the Open Quantum Materials Database"}, "ground_state": {"method": "r²SCAN", "program": "dft", "energy_above_hull_meV_per_atom": 4, "magnetic_order": "none"}, "notes_on_the_results": {"notes": ["The plasma frequency is 4.39 eV along b, 3.13 at 2° from c and 2.77 at 2° from the normal to the bc plane, with a root mean square of 3.50. On their own k-mesh, these sums have 0.51 states per eV and atom at the Fermi level.", "The resistivity times λ is 14.1 × 10⁻¹⁶ Ω m² along b, 25.7 at 2° from c and 30.3 at 2° from the normal to the bc plane, with a harmonic mean of 21.0."]}, "run_times": {"this_property": ["r²SCAN single point with band energies, 5 runs (8 atoms, 225 k-points): from 17 s (bands at 112 k-points) to 31 s (bands at 706 k-points) on 16 vCPUs (AMD EPYC), summing to 2.3 min.", "BoltzTraP2, band interpolation and Boltzmann transport, 3 runs (8 atoms, 5 bands): from 3 s (112 irreducible k-points) to 6 s (706 irreducible k-points) on 4 vCPUs (AMD EPYC), summing to 13 s.", "Together these used 37 vCPU-minutes."]}}